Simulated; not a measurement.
{"formula": "YbIrF6", "space_group": "Fm-3m", "property": "magnetic ground state among collinear orders", "method": {"name": "r²SCAN", "program": "dft", "known_error": "On compounds of Ce, Yb and the actinides in our tests, it told rightly whether a magnet has a net moment or is an antiferromagnet in 29 of 41, and gave moments to 30 of 43 that have no magnetic order. Its competing phases and elements may have used any of our builds. Put on one zero, their energies agreed within 0.13 meV per atom in nine of ten, but about one magnetic run in fifty ended in another state."}, "notes": ["The moments are spins alone, and a site's is that within a sphere whose radius is about 0.4 of its atom's shortest bond.", "The values with spin–orbit coupling rest on a further run, with no atom moved and the spins started along c. All the others leave it out.", "r²SCAN binds trivalent Yb too weakly, by about 0.6 eV for each Yb atom beyond its usual error, and divalent YbCl₂ by 0.4, in our tests against measurement. It also puts Yb's filled 4f levels too high, which narrows the gap of a compound of divalent Yb or closes it.", "The ground state's two gaps alone don't show whether spin–orbit coupling has inverted the bands.", "Beside the open 4f shell of trivalent Ce, Eu or Yb, the gap in r²SCAN usually opens at the 4f levels, and was 4 to 8 times too narrow in our tests on five oxides."], "caution": "Some of these results are doubtful; see the notes after them.", "values": {"magnetic_order": "ferromagnetic", "kind_of_order_is_decided_in_this_method": false, "net_moment_μB_per_formula_unit": 1.0, "magnetisation_T": 0.082, "site_moments_μB": {"Yb": 0.81, "Ir": 0.1}, "with_spin_orbit": {"sizes_of_spin_moments_μB": {"Yb": 0.68}, "net_spin_moment_μB_per_formula_unit": 0.79}, "without_it_on_the_same_k_points": {"sizes_of_spin_moments_μB": {"Yb": 0.81}, "net_spin_moment_μB_per_formula_unit": 1.0}}, "structure": {"cell": {"a": 8.28}, "sites": [["Yb", "4a", 0, 0, 0], ["Ir", "4b", 0.5, 0.5, 0.5], ["F", "24e", 0.2599, 0, 0]], "relaxed_in": "r²SCAN", "starting_structure": "a calculated one from the Alexandria database"}, "ground_state": {"method": "r²SCAN", "program": "dft", "energy_above_hull_meV_per_atom": 60}, "notes_on_the_results": {"notes": ["By their coarse meshes of k-points, the list's energies can be several meV off.", "The magnetic order is undecided, since the lowest states are too close to rank with confidence. One of them has opposed spins and no net moment, and the values are for another.", "This is the lowest state found from 20 collinear starts. The list's distances and energies, per Yb, are from rougher runs with fewer k-points, on one structure close to the final one. With the two compared states relaxed and with the full k-points, the best other state lies 2.0 meV per Yb higher.", "A distortion to a lower symmetry strains the crystal by up to 0.5% and shifts atoms by up to 0.01 Å, which is averaged out in the structure that is given."]}}